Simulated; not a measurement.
{"formula": "Tl2CaP4O12", "space_group": "I-4", "property": "refractive index and optical absorption", "method": {"name": "r²SCAN by independent particles, moved to HSE06's gap, without excitons, local fields, phonons or spin–orbit coupling", "program": "dft", "known_error": "In our tests on 54 crystals with direct gaps over 1.2 eV, it missed the refractive index measured below the gap by 3% on average, while Abbe numbers were about a quarter too high, and absorption near the edge was often only half the measured."}, "notes": ["The onsets share the error of HSE06's gap. In our tests on 56 compounds of Tl, Pb or Bi, HSE06 without spin–orbit coupling missed the measured gap by 0.5 eV on average, and was usually too wide.", "Coordinates of k are in the reciprocal axes of the conventional cell.", "The remaining notes are on the crystal's structure and ground state.", "The gap in r²SCAN is typically 20 to 30% too narrow, by our tests.", "With spin–orbit coupling a gap in r²SCAN is usually too narrow, so it needn't be nearer the real one than the gap without."], "caution": "Some of these results are doubtful; see the notes after them.", "structure": {"cell": {"a": 7.527, "c": 9.937}, "sites": [["Tl", "4e", 0, 0, 0.1675], ["Ca", "2c", 0, 0.5, 0.25], ["P", "8g", 0.1586, 0.2137, 0.5308], ["O", "8g", 0.0488, 0.8108, 0.5709], ["O", "8g", 0.1206, 0.6801, 0.0483], ["O", "8g", 0.1828, 0.7407, 0.342]], "relaxed_in": "r²SCAN", "starting_structure": "a guess, made by putting other elements into another crystal's structure, and relaxing or resizing it with learned potentials"}, "values": {"refractive_index_at_long_wavelengths": 1.74, "electronic_permittivity": 3.01, "refractive_index_at_589_nm": 1.76, "refractive_index_at_589_nm_by_polarisation": {"across c": 1.74, "along c": 1.8}, "birefringence_at_long_wavelengths": 0.05, "birefringence_at_589_nm": 0.058, "abbe_number": 41, "onset_of_direct_absorption_at_1_per_μm_eV": 5.87, "onset_above_band_gap_eV": 0.32, "onset_of_direct_absorption_at_10_per_μm_eV": 5.88, "direct_absorption_at_589_nm_per_μm": 0, "efficiency_of_an_ideal_solar_cell_0.5_μm_thick_by_direct_absorption_percent": 0.0}, "ground_state": {"method": "r²SCAN", "program": "dft", "energy_above_hull_meV_per_atom": 0, "magnetic_order": "none"}, "notes_on_the_results": {"notes": ["Every transition is moved up by 0.65 eV, which makes the least direct gap 5.87 eV, as in HSE06. The band gap in HSE06 is 5.55 eV, and without phonons nothing is absorbed between the two.", "The transition across r²SCAN's least direct gap, at a point near k = (0.04, 0.57, 0), is allowed: its Kane energy 2|p|²/m is 2.18 eV, as a mean over polarisations (0.32 across c and 5.9 along c).", "Up to 13 eV, the mean ε₂, smoothed by 0.1 eV, has peaks of 2.9 at 6.1 eV, 2.1 at 7.0 eV, 3.5 at 7.8 eV and 3.0 at 10.8 eV.", "Spin–orbit coupling, which is left out, narrows the least direct gap by 0.40 eV, and may move the onsets by as much."]}, "run_times": {"this_property": ["HSE06 single point with band energies (19 atoms, 16 k-points, bands at 4 k-points): 43 s on 16 vCPUs (Intel Xeon).", "r²SCAN single point with independent-particle optics (19 atoms, 4×4×4 k-mesh, 129 bands, k·p interpolation between the k-points): 74 s on 4 vCPUs (Intel Xeon).", "r²SCAN single point with independent-particle optics (19 atoms, 4×4×4 k-mesh, 1 k-point for the optics, 43 empty bands): 40 s on 4 vCPUs (Intel Xeon).", "Together these used 19 vCPU-minutes."]}}